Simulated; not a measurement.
{"formula": "ZnSnO3", "space_group": "R3c", "property": "Seebeck coefficient against doping and temperature", "of": {"carriers": "electrons"}, "method": {"name": "Boltzmann equation at a constant relaxation time, on r²SCAN's bands with spin–orbit coupling", "program": "Our DFT code and BoltzTraP2 26.3.1", "known_error": "In our only tests with gaps over 1 eV in r²SCAN, on three oxides and TiCoSb, whose gaps reach 2.2 eV, it fell short of all 14 measured coefficients, typically by a third."}, "notes": ["BoltzTraP2 interpolated the bands from 106 k-points that symmetry leaves distinct, and misses further points near the edges by about 1 meV.", "Each mass is that of one parabolic band with as many electrons and the same conductivity or Seebeck coefficient.", "The values without an axis are for grains of all orientations side by side.", "While one sign of carrier conducts, the coefficient depends on how the relaxation time changes with energy, and not on its length. The second set of values has scattering in proportion to the density of states, which in doped crystals missed measurements by more, nearly always falling short, and sometimes had the wrong sign.", "The highest power factor is sought among the dopings of 10¹⁷ to 10²¹ per cm³ that give the coefficient the carriers' own sign, and leave the Fermi level within 0.5 eV of the gap.", "Doping only moves the Fermi level in the static crystal's bands, which is crude at 10²¹ per cm³. Phonon drag and polarons are left out, and whether the crystal can be so doped or so heated isn't calculated.", "The remaining notes are on the crystal's structure and ground state.", "The gap of an oxide of Zn, Cd, In or tetravalent Sn in r²SCAN is often half the real one."], "caution": "Some of these results are doubtful; see the notes after them.", "structure": {"cell": {"a": 5.27, "c": 14.021}, "sites": [["Zn", "6a", 0, 0, 0], ["Sn", "6a", 0, 0, 0.2179], ["O", "18b", 0.0358, 0.3569, 0.2876]], "relaxed_in": "r²SCAN", "starting_structure": "a calculated one from the Materials Project"}, "values": {"net_doping_per_cm3": [1e+18, 1e+19, 1e+20, 1e+21], "seebeck_coefficient_microvolt_per_K": {"300 K": [-303, -128, -33, null], "600 K": [-393, -204, -66, null], "900 K": [-447, -254, -96, null]}, "seebeck_coefficient_with_scattering_by_density_of_states_microvolt_per_K": {"300 K": [-254, -91, -17, null], "600 K": [-342, -158, -36, null], "900 K": [-394, -203, -56, null]}, "seebeck_coefficient_by_axis_microvolt_per_K": {"a": {"300 K": [-303, -128, -33, null], "600 K": [-393, -204, -66, null], "900 K": [-447, -254, -96, null]}, "c": {"300 K": [-303, -127, -33, null], "600 K": [-393, -203, -66, null], "900 K": [-447, -254, -95, null]}}, "conductivity_over_relaxation_time_1e18_per_ohm_m_s": {"300 K": [0.12, 1.2, 10, null], "600 K": [0.12, 1.2, 10, null], "900 K": [0.11, 1.1, 10, null]}, "conductivity_over_relaxation_time_by_axis_1e18_per_ohm_m_s": {"a": {"300 K": [0.12, 1.2, 10, null], "600 K": [0.12, 1.2, 10, null], "900 K": [0.11, 1.1, 10, null]}, "c": {"300 K": [0.12, 1.2, 10, null], "600 K": [0.12, 1.2, 10, null], "900 K": [0.11, 1.1, 10, null]}}, "fermi_level_above_the_conduction_band_bottom_eV": {"300 K": [-0.02, 0.07, 0.32, null], "600 K": [-0.1, 0.03, 0.31, null], "900 K": [-0.21, -0.01, 0.3, null]}, "conductivity_mass_in_electron_masses": {"300 K": [0.23, 0.24, 0.27, null], "600 K": [0.24, 0.24, 0.28, null], "900 K": [0.25, 0.25, 0.28, null]}, "seebeck_mass_in_electron_masses": {"300 K": [0.22, 0.23, 0.24, null], "600 K": [0.23, 0.23, 0.24, null], "900 K": [0.23, 0.23, 0.24, null]}, "highest_power_factor_over_relaxation_time_1e10_W_per_m_K2_s": {"300 K": 1.9, "600 K": 5.4, "900 K": 9.7}, "doping_at_that_power_factor_per_cm3": {"300 K": 9e+18, "600 K": 3e+19, "900 K": 5e+19}, "seebeck_coefficient_at_that_power_factor_microvolt_per_K": {"300 K": -132, "600 K": -133, "900 K": -133}, "gap_of_these_bands_eV": 1.99}, "ground_state": {"method": "r²SCAN", "program": "our DFT code", "energy_above_hull_meV_per_atom": 32, "magnetic_order": "none"}, "notes_on_the_results": {"notes": ["The bands have a gap of 1.99 eV, against a gap of 2.00 eV without spin–orbit coupling.", "Within 0.3 eV of their bottom, the conduction bands have minima at Γ (one valley).", "A null Seebeck coefficient at one doping is where the Fermi level would lie over 0.5 eV beyond the gap, which wasn't calculated.", "The remaining notes are on the crystal's structure and ground state.", "Only estimates put some other structures of this formula higher, so one may still be lower. They rest partly on a stored DFT result in VASP's r²SCAN+rVV10, shifted by a fit to the scale of our DFT code's r²SCAN, and partly on a structure that a learned potential relaxed, and DFT didn't."]}, "run_times": {"this_property": ["Our DFT code, r²SCAN+SOC single point with band energies, 3 runs (10 atoms, 108 k-points): from 14 s (bands at 22 k-points) to 29 s (bands at 64 k-points) on 16 vCPUs (AMD EPYC), summing to 61 s.", "BoltzTraP2, band interpolation and Boltzmann transport (10 atoms, 20 bands, 106 irreducible k-points): 11 s on 4 vCPUs (AMD EPYC).", "BoltzTraP2, band interpolation and search for valleys (10 atoms, 20 bands, 106 irreducible k-points): 3 s on 4 vCPUs (AMD EPYC).", "Together these used 17 vCPU-minutes."]}}